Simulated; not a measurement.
{"formula": "ScAuZn", "space_group": "P-6m2", "property": "optical response and colour of a metal", "method": {"name": "r²SCAN", "program": "dft", "known_error": "In our tests on 21 metals, its reflectance near 633 nm missed the measured one by 4 percentage points in the median, but by 19 to 28 in copper, TiN and AuAl₂, and in an earlier test by 38 in VN."}, "notes": ["The spectrum is that of independent particles, without local fields or spin–orbit coupling. The free electrons' damping isn't calculated, but taken as 0.1 eV. The transitions between bands are smeared by 0.1 eV, and their lifetimes, which would smooth peaks and dips, are left out.", "A reflectance is a flat surface's at normal incidence, and the colour is that of its mirror reflection in daylight. They and ε are means over polarisations. The film is free-standing and has that mean ε, and the sunlight is AM1.5G. The sphere is far smaller than the wavelength, and a value for a range is a mean over photon energy. The dip is the lowest clear local minimum from 390 to 750 nm, and its place is only rough.", "r²SCAN puts the filled d bands of Au too high, so any transitions from them begin too low, in a true metal by some tenths of an eV.", "The lowest plasmon is taken as the first energy at which ε₁ rises through zero with an ε₂ under 2, or under 5 if that zero is sharp. The strongest peak of energy loss can lie far higher. Over 8 eV ε₁ often grazes zero, so the plasmon can be many eV wide, and another zero could have counted. Its energy hasn't been tested against measurement."], "values": {"unscreened_plasma_energy_of_free_electrons_eV": 4.7, "least_unscreened_plasma_energy_over_polarisations_eV": 4.27, "polarisation_of_plasmon_and_onset": "along c", "lowest_plasmon_eV": 11.78, "interband_onset_eV": null, "reflectance_percent": {"450 nm": 51, "550 nm": 48, "633 nm": 56, "650 nm": 57}, "permittivity_at_633_nm": {"ε1": -5.9, "ε2": 14}, "dip_in_reflectance": {"wavelength_nm": 560, "reflectance_percent": 48}, "interband_ε2": {"0.5 eV": 85, "0.75 eV": 67, "1 eV": 30, "1.25 eV": 17, "1.5 eV": 14, "2 eV": 13, "3 eV": 7.8, "5 eV": 8.2}, "plasmonic_quality_−ε1/ε2_at_633_nm": 0.43, "colour_CIELAB": {"L*": 76, "a*": 3, "b*": 0, "C*": 3}, "sunlight_absorbed_by_an_opaque_piece_percent": 38, "daylight_through_a_10_nm_film_percent": 33, "width_of_hyperbolic_range_eV": 0.0, "absorption_of_a_small_sphere_in_water_um2_per_um3": {"400 to 700 nm": 23, "700 to 1350 nm": 6.4}, "mean_interband_ε2_from_800_to_2500_nm": 40}, "structure": {"cell": {"a": 4.432, "c": 3.169}, "sites": [["Sc", "1a", 0, 0, 0], ["Au", "1d", "1/3", "2/3", 0.5], ["Zn", "1f", "2/3", "1/3", 0.5]], "relaxed_in": "r²SCAN", "starting_structure": "a calculated one from the Alexandria database"}, "ground_state": {"method": "r²SCAN", "program": "dft", "energy_above_hull_meV_per_atom": 37, "magnetic_order": "none"}, "notes_on_the_results": {"notes": ["The free electrons' plasma energy is 4.70 eV (4.3 across c and 5.5 along c). The plasmon is given for light polarised along c, where the crystal conducts best. That polarisation's ε₁ first rises through zero at 1.48 eV, but with an ε₂ of 17 that is too damped to count as a plasmon. The lowest zero that is sharp, or has little loss, is the plasmon at 11.78 eV.", "Up to 8 eV, the mean ε₂ of the transitions between bands has local peaks of 84 at 0.5 eV and 9.3 at 4.8 eV. For light polarised along c, the ε₂ of the transitions between bands is already over 1 at 0.3 eV, the lowest energy that is looked at, so no onset is given. A clear window, in which it stays under 1 just above the plasmon, is looked for only where the plasmon lies under 5 eV.", "At 633 nm, by axis, ε is −3.5 + 10i across c and −11 + 21i along c. Depending on the polarisation, it reflects 51% across c and 66% along c, a contrast of 15 points.", "Between 0.5 and 5 eV, a small sphere of it in water absorbs with its most prominent peak at 3.60 eV, where its cross-section for each volume is 47 μm² per μm³ and ε is −1.9 + 7.3i for the polarisation that absorbs most. By 5 eV that cross-section has risen further, to 63. The sphere's plasmon needs ε₁ near −3.5 and a small ε₂.", "From 4.43 eV to 5.39 eV, ε₁ is negative for one polarisation and positive for another, and that is the widest of several such stretches. But to count as hyperbolic it has to be larger in size than ε₂ in both, and no such range is 0.05 eV wide. Within that stretch it comes nearest at 4.72 eV, where ε is 2.4 + 9.3i across c and −2.0 + 7.6i along c.", "The remaining notes are on the crystal's structure and ground state.", "The crystal lies 37 meV per atom above another structure of this formula, one from OQMD in space group P-62m."]}, "run_times": {"this_property": ["r²SCAN single point with independent-particle optics (3 atoms, 1,400 k-points, 45 bands, k·p interpolation between the k-points): 35 s on 4 vCPUs (Intel Xeon)."]}}